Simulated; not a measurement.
{"formula": "Ca5Ge2Sb", "space_group": "I4/mcm", "property": "orbital make-up of the electronic states", "method": {"name": "r²SCAN, with Löwdin's projections of the states", "program": "our DFT code", "known_error": "In our tests on 61 crystals, our DFT code and VASP agreed within 0.05 eV on a centre and 1 point on a share nine times in ten, but another choice of orbitals often changes a share by 10 to 60% of itself, and typically moves a centre by 0.1 eV, or by 0.3 for an early metal's d and 0.7 for a metal's p."}, "notes": ["Our DFT code projects the states on free atoms' orbitals, made orthogonal by Löwdin's method, and our own script averages over energy, so counts and shares are approximate.", "A shell's centre is the mean energy of the middle 80% of its filled states, over all its element's atoms, and its marks are the means around their 10% and 90% points. Its count includes its share of the bonds, so a formally empty shell has one too.", "Energies are from the valence-band top, and states are counted down to −17 eV. A shell may have gaps between its marks, so its centre is a mean and needn't be a level. Weight in a distant band can pull a mark far out, and the centre too.", "The shares of the highest filled and the lowest empty state are means over any states that are degenerate with them. Those within 0.3 eV can differ, since a flatter band nearby can outweigh that state.", "The rest of the states lies in shells that aren't named, such as most elements' outer s, or in no orbital, as between the atoms. Most metals' empty p shells aren't projected on, so their neighbours' counts and shares take in part of that weight.", "The empty d shell of Ca is projected on for the shares, and not for the counts.", "The d shell of Ca is wide enough to take in part of the neighbours' states, so its weight in the filled states can be too high.", "These states are calculated without spin–orbit coupling, which would split Sb 5p.", "The remaining notes are on the crystal's structure and ground state.", "r²SCAN can choose the wrong magnetic order, or give one to a crystal that really has none."], "values": {"filled_shells": {"Ge 4s": {"electrons_per_atom": 1.6, "centre_eV": -8.09, "lower_mark_eV": -9.4, "upper_mark_eV": -5.8}, "Ge 4p": {"electrons_per_atom": 4.1, "centre_eV": -1.8, "lower_mark_eV": -3.8, "upper_mark_eV": -0.7}, "Sb 5s": {"electrons_per_atom": 1.8, "centre_eV": -9.35, "lower_mark_eV": -9.6, "upper_mark_eV": -8.2}, "Sb 5p": {"electrons_per_atom": 4.9, "centre_eV": -2.54, "lower_mark_eV": -3.5, "upper_mark_eV": -1.5}}, "shares_within_0.3_eV_of_the_valence_band_top_percent": {"Ca 3d": 55, "Sb 5p": 8, "Ge 4p": 7, "Ge 4s": 1, "the rest": 28}, "shares_within_0.3_eV_of_the_conduction_band_bottom_percent": {"Ca 3d": 61, "Ge 4p": 5, "Sb 5p": 2, "Ge 4s": 2, "Sb 5s": 1, "the rest": 29}, "shares_of_the_highest_filled_state_percent": {"Ca 3d": 59, "Ge 4p": 8, "Sb 5p": 7, "the rest": 26}, "shares_of_the_lowest_empty_state_percent": {"Ca 3d": 74, "Ge 4p": 2, "the rest": 23}}, "structure": {"cell": {"a": 7.821, "c": 14.709}, "sites": [["Ca", "4c", 0, 0, 0], ["Ca", "16l", 0.1686, 0.6686, 0.1399], ["Ge", "8h", 0.3799, 0.8799, 0], ["Sb", "4a", 0, 0, 0.25]], "relaxed_in": "r²SCAN", "starting_structure": "a calculated one from the Alexandria database"}, "ground_state": {"method": "r²SCAN", "program": "our DFT code", "energy_above_hull_meV_per_atom": 0, "magnetic_order": "antiferromagnetic"}, "notes_on_the_results": {"notes": ["The remaining notes are on the crystal's structure and ground state.", "Each spin is spread over several atoms or lies between them. The spin density's absolute value adds up to 0.87 μB per formula unit, and the moments within atomic spheres, without their signs, to 0.20. The state that counts as parallel spins has a net moment of 0.98 μB per formula unit."]}, "run_times": {"this_property": ["Our DFT code, r²SCAN single point with density of states, 2 runs (32 atoms, 5×5×5 k-mesh, 8×8×8 k-mesh for the density of states, spin-polarised): 38 to 52 min each on 16 vCPUs (Intel Xeon).", "Of these, the runs added for the analysis of the shells (methods run: r²SCAN) used 10 vCPU-hours.", "A calculation may also rest on runs that weren't added for it."]}}